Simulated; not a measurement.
{"formula": "Ca3Au2Al4", "space_group": "C2/m", "property": "optical response and colour of a metal", "method": {"name": "r²SCAN", "program": "dft", "known_error": "In our tests on 21 metals, its reflectance near 633 nm missed the measured one by 4 percentage points in the median, but by 19 to 28 in copper, TiN and AuAl₂, and in an earlier test by 38 in VN."}, "notes": ["The spectrum is that of independent particles, without local fields or spin–orbit coupling. The free electrons' damping isn't calculated, but taken as 0.1 eV. The transitions between bands are smeared by 0.1 eV, and their lifetimes, which would smooth peaks and dips, are left out.", "A reflectance is a flat surface's at normal incidence, and the colour is that of its mirror reflection in daylight. They and ε are means over polarisations. The film is free-standing and has that mean ε, and the sunlight is AM1.5G. The sphere is far smaller than the wavelength, and a value for a range is a mean over photon energy.", "r²SCAN puts the filled d bands of Au too high, so any transitions from them begin too low, in a true metal by some tenths of an eV.", "The lowest plasmon is taken as the first energy at which ε₁ rises through zero with an ε₂ under 2, or under 5 if that zero is sharp. The strongest peak of energy loss can lie far higher. Over 8 eV ε₁ often grazes zero, so the plasmon can be many eV wide, and another zero could have counted. Its energy hasn't been tested against measurement."], "structure": {"cell": {"a": 10.944, "b": 4.462, "c": 8.852, "beta": 106.83}, "sites": [["Ca", "2a", 0, 0, 0], ["Ca", "4i", 0.3785, 0, 0.3084], ["Au", "4i", 0.3344, 0, 0.6784], ["Al", "4i", 0.116, 0, 0.4315], ["Al", "4i", 0.2729, 0, 0.9323]], "relaxed_in": "r²SCAN", "starting_structure": "a calculated one from the Alexandria database"}, "values": {"unscreened_plasma_energy_of_free_electrons_eV": 3.77, "least_unscreened_plasma_energy_over_polarisations_eV": 2.94, "polarisation_of_plasmon_and_onset": "in the direction in which the crystal conducts best", "lowest_plasmon_eV": 11.99, "interband_onset_eV": null, "reflectance_percent": {"450 nm": 56, "550 nm": 60, "633 nm": 63, "650 nm": 63}, "permittivity_at_633_nm": {"ε1": -7.6, "ε2": 18}, "interband_ε2": {"0.5 eV": 57, "0.75 eV": 37, "1 eV": 29, "1.25 eV": 26, "1.5 eV": 26, "2 eV": 17, "3 eV": 7.1, "5 eV": 5.1}, "plasmonic_quality_−ε1/ε2_at_633_nm": 0.42, "colour_CIELAB": {"L*": 82, "a*": 0, "b*": 4, "C*": 4}, "sunlight_absorbed_by_an_opaque_piece_percent": 38, "daylight_through_a_10_nm_film_percent": 28, "width_of_hyperbolic_range_eV": 0.0, "absorption_of_a_small_sphere_in_water_um2_per_um3": {"400 to 700 nm": 23, "700 to 1350 nm": 5.1}, "mean_interband_ε2_from_800_to_2500_nm": 33}, "ground_state": {"method": "r²SCAN", "program": "dft", "energy_above_hull_meV_per_atom": 76, "magnetic_order": "none"}, "notes_on_the_results": {"notes": ["The free electrons' plasma energy is 3.77 eV (4.7 along b, 3.4 at 25° from c and 2.9 at 42° from a). The plasmon is given for light polarised in the direction in which the crystal conducts best. With the transitions between bands, the lowest plasmon lies at 11.99 eV, where that polarisation's ε₁ rises through zero and ε₂, with the free electrons' part, is 0.64.", "For light polarised in the direction in which the crystal conducts best, the ε₂ of the transitions between bands is already over 1 at 0.3 eV, the lowest energy that is looked at, so no onset is given. A clear window, in which it stays under 1 just above the plasmon, is looked for only where the plasmon lies under 5 eV.", "At 633 nm, by axis, ε is −13 + 14i along b, −7.9 + 17i at 33° from c and −1.8 + 22i at 50° from a. Depending on the polarisation, the reflectance runs from 57 to 70%, a contrast of 13 points.", "The absorption of a small sphere of it in water has no strong, clear peak between 0.5 and 5 eV, but rises to 86 μm² per μm³ by 5 eV. The sphere's plasmon needs ε₁ near −3.5 and a small ε₂.", "From 1.04 eV to 1.90 eV, ε₁ is negative for one polarisation and positive for another, and that is the widest of several such stretches. But to count as hyperbolic it has to be larger in size than ε₂ in both, and no such range is 0.05 eV wide. Within that stretch it comes nearest at 1.68 eV, where ε is −15 + 21i along b and 7.1 + 20i at 39° from a."]}, "run_times": {"this_property": ["r²SCAN single point with independent-particle optics (9 atoms, 300 k-points, 116 bands, k·p interpolation between the k-points): 2.3 min on 4 vCPUs (AMD EPYC)."]}}